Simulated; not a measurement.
{"formula": "Tl2BaTe2", "space_group": "R-3m", "property": "Bader charges", "method": {"name": "r²SCAN+rVV10, with Bader's analysis of the density", "program": "our DFT code", "known_error": "In our tests on over 100 crystals, our DFT code's and VASP's mean charges of an element differed by 0.01 e in the median, and by about 0.3 e at most, in perchlorates, where our DFT code's match a calculation with all the electrons."}, "notes": ["A Bader charge is not an oxidation state: in a salt it's usually smaller, and in an alloy it also counts how the atoms share the space.", "Our own script averages the atoms' charges, and gives any maximum of the density on a bond between two like atoms of a non-metal or metalloid to those atoms.", "The values leave out spin–orbit coupling.", "The remaining notes are on the crystal's structure and ground state.", "The gap in r²SCAN+rVV10 is typically 20 to 30% too narrow, by our tests.", "With spin–orbit coupling a gap in r²SCAN+rVV10 is usually too narrow, so it needn't be nearer the real one than the gap without."], "structure": {"cell": {"a": 4.854, "c": 28.055}, "sites": [["Tl", "6c", 0, 0, 0.2012], ["Ba", "3a", 0, 0, 0], ["Te", "6c", 0, 0, 0.4066]], "relaxed_in": "r²SCAN+rVV10", "starting_structure": "a calculated one from the Alexandria database"}, "values": {"mean_charges_e": {"Tl": 0.37, "Ba": 1.38, "Te": -1.07}, "mean_basin_volumes_Å3": {"Tl": 32.0, "Ba": 29.5, "Te": 48.7}}, "ground_state": {"method": "r²SCAN+rVV10", "program": "our DFT code", "energy_above_hull_meV_per_atom": 19, "magnetic_order": "none"}, "run_times": {"this_property": ["Our DFT code, r²SCAN+rVV10 single point with Bader charges (5 atoms, 242 k-points): 18 s on 4 vCPUs (Intel Xeon)."]}}